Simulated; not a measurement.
{"formula": "SrMg3Ir", "space_group": "Pm-3m", "property": "plasma frequency and Fermi velocity", "method": {"name": "r²SCAN", "program": "The DFT code and BoltzTraP2 26.3.1", "known_error": "In our tests on 28 metals, its plasma frequencies missed the measured ones by 13% in the median and were mostly too high, most of all in the magnets Fe and FeSn, at 1.7 and 2.6 times the measured."}, "notes": ["BoltzTraP2 interpolated the bands from 1012 irreducible k-points. The sums over the Fermi surface are at 300 K, without spin–orbit coupling. The plasma frequency is Drude's, unscreened. All electrons are taken to have one mean free path λ, which isn't calculated. Correlations that make electrons heavier are left out."], "values": {"plasma_frequency_eV": 4.75, "rms_fermi_velocity_1e5_m_per_s": 6.88, "resistivity_times_mean_free_path_1e-16_ohm_m2": 16.5}, "structure": {"cell": {"a": 5.06}, "sites": [["Sr", "1a", 0, 0, 0], ["Mg", "3c", 0, 0.5, 0.5], ["Ir", "1b", 0.5, 0.5, 0.5]], "relaxed_in": "r²SCAN", "starting_structure": "a calculated one from the Alexandria database"}, "ground_state": {"method": "r²SCAN", "program": "dft", "energy_above_hull_meV_per_atom": 40, "magnetic_order": "none"}, "notes_on_the_results": {"notes": ["On their own k-mesh, these sums have 0.47 states per eV and atom at the Fermi level."]}, "run_times": {"this_property": ["r²SCAN single point with band energies, 7 runs (5 atoms, 500 k-points): from 11 s (bands at 35 k-points) to 21 s (bands at 320 k-points) on 4 vCPUs (Intel Xeon), summing to 1.9 min.", "r²SCAN single point with band energies, 2 runs (5 atoms, 500 k-points): 5 s (bands at 385 k-points) and 10 s (bands at 1,012 k-points) on 16 vCPUs (Intel Xeon).", "BoltzTraP2, band interpolation and Boltzmann transport, 5 runs (5 atoms, 4 bands): from 8 s (35 irreducible k-points) to 18 s (1,012 irreducible k-points) on 4 vCPUs (Intel Xeon), summing to 55 s.", "Together these used 15 vCPU-minutes."]}}